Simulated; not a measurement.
{"formula": "Cs3Y(PO4)2", "space_group": "P2_1", "property": "point defect", "of": {"defect": "Zr on Y's site", "site": ["Y", "2a", 0.1587, 0.1453, 0.6628]}, "method": {"name": "HSE06 supercell at one k-point, with the atoms held where r²SCAN left them after a search in PBEsol, and corrected for its size", "program": "VASP 6.6.1, with our DFT code for the band gap and the permittivities, and pydefect 0.10.1 for the correction"}, "notes": ["Where Zr has a partly filled d or f shell, its levels are less sure, since its structures and spins come from semilocal functionals, and a hybrid too can misplace such a shell.", "Each charge's spin was chosen at a k-point that splits degenerate levels, and in PBEsol unless another came close there, so a higher one may be the true one. Only the nearest neighbours are listed, so longer bonds may be left out.", "The remaining notes are on the crystal's structure and ground state.", "The gap in r²SCAN is typically 20 to 30% too narrow, by our tests."], "caution": "Some of these results are doubtful; see the notes after them.", "values": {"host_band_gap_eV": 6.26, "stable_charges": [1, 0, -1], "transition_levels": [{"charges": "+1/0", "above_valence_band_eV": 5.21, "below_conduction_band_eV": 1.05}, {"charges": "0/-1", "above_valence_band_eV": 6.23, "below_conduction_band_eV": 0.02}]}, "structure": {"cell": {"a": 10.253, "b": 10.378, "c": 10.591, "beta": 107.64}, "sites": [["Cs", "2a", 0.0099, 0, 0.2952], ["Cs", "2a", 0.0315, 0.35, 0.1659], ["Cs", "2a", 0.2728, 0.0624, 0.0662], ["Cs", "2a", 0.2811, 0.4776, 0.5184], ["Cs", "2a", 0.332, 0.5965, 0.9572], ["Cs", "2a", 0.4768, 0.8974, 0.7207], ["Y", "2a", 0.1587, 0.1453, 0.6628], ["Y", "2a", 0.3428, 0.79, 0.3361], ["P", "2a", 0.0978, 0.6704, 0.1491], ["P", "2a", 0.1334, 0.7984, 0.5762], ["P", "2a", 0.3627, 0.1351, 0.4261], ["P", "2a", 0.3991, 0.2735, 0.8464], ["O", "2a", 0.0119, 0.2486, 0.4992], ["O", "2a", 0.0228, 0.1529, 0.7928], ["O", "2a", 0.0565, 0.616, 0.0089], ["O", "2a", 0.1149, 0.9369, 0.6248], ["O", "2a", 0.1422, 0.8146, 0.1547], ["O", "2a", 0.201, 0.7119, 0.6939], ["O", "2a", 0.2185, 0.8039, 0.4783], ["O", "2a", 0.2282, 0.6024, 0.2411], ["O", "2a", 0.2672, 0.3391, 0.7559], ["O", "2a", 0.2795, 0.1238, 0.5238], ["O", "2a", 0.2908, 0.2207, 0.3088], ["O", "2a", 0.3634, 0.1266, 0.8314], ["O", "2a", 0.3854, 0.9982, 0.3764], ["O", "2a", 0.434, 0.3152, 0.9904], ["O", "2a", 0.4785, 0.8002, 0.2072], ["O", "2a", 0.4942, 0.6908, 0.4988]], "relaxed_in": "r²SCAN", "starting_structure": "a measured one from the Crystallography Open Database"}, "ground_state": {"method": "r²SCAN", "program": "our DFT code", "energy_above_hull_meV_per_atom": 0, "magnetic_order": "none"}, "notes_on_the_results": {"notes": ["Charges from +1 to −1 were calculated, in a supercell of 56 atoms whose images lie 10.3 Å apart. There, at one mean-value k-point, away from Γ, VASP relaxed 13 defect structures with PBEsol, and then, with r²SCAN, the best at each charge that the defect held. A relaxation stops, often at its first step in the second functional, once it is predicted to gain under 4 meV more in the first or 8 meV in the second, and that gain is counted. One that runs out of steps may have up to 50 meV left. The size correction (after Kumagai and Oba) uses a static permittivity of 7.4 to 8.8 by axis. Of two sites it is on the one that is lowest at a charge of +1, by 0.11 eV in PBEsol. Its other charges were started only there, and on another site its levels may differ.", "VASP then ran HSE06 on three of the defect's structures and on the perfect cell, with the atoms held. Those are the states that were stable in r²SCAN or might become so, with any other spin that lay lowest in PBEsol but that neither of the two could hold, and the hybrid hasn't tested any other charge. The valence-band top is the perfect cell's highest level, moved by r²SCAN's step from its k-point to the true top, and the gap of 6.3 eV is HSE06's by our DFT code.", "As the Fermi level rises through the gap, the defect's charge goes from +1 to 0, then −1. (+1/0) lies 5.21 eV above the valence-band top and 1.05 eV below the conduction-band bottom. (0/−1) lies 6.23 eV above the valence-band top and 0.02 eV below the conduction-band bottom.", "Counting from the valence-band top, the study from r²SCAN's energies, in the same gap, has (+1/0) at 5.21 eV; (0/−1) at 6.18 eV.", "At a charge of +1, it has 6 O at 2.04 to 2.21 Å, where Y had 6 O at 2.20 to 2.37 Å. At a charge of 0, with one unpaired electron and 92% of the atoms' spin on one Zr, it has 6 O at 2.11 to 2.28 Å, where Y had 6 O at 2.20 to 2.37 Å. At a charge of −1, with two unpaired electrons and 90% of the atoms' spin on one Zr, it has 6 O at 2.20 to 2.39 Å, where Y had 6 O at 2.20 to 2.37 Å.", "The level (0/−1) lies so near the conduction-band bottom that the charge −1 may not be stable. In the study in r²SCAN, the last electron at a charge of −1 is bound hardly more deeply, if at all, than one that traps itself in the perfect crystal, which gains 0.27 eV with its self-interaction avoided. So it may belong or pass to the host, and that charge may not be stable. HSE06 often makes so wide a gap too narrow, by a few tenths of an eV or, in the widest, by over 2 eV, so levels may lie further from one edge or both than is given, and one just inside the true gap may be missed."], "on_the_method": {"known_error": "Twenty donors' levels were 0.13 eV from measured ones on average, but the eight deeper than 0.1 eV were 0.3 off and the worst 1.2."}}, "run_times": {"this_property": ["Our DFT code, r²SCAN single point (56 atoms, 12 k-points): 16 s on 16 vCPUs (AMD EPYC).", "Our DFT code, HSE06 single point with band energies (56 atoms, 6 k-points, bands at 1 k-point): 6.7 min on 32 vCPUs (Intel Xeon).", "Our DFT code, r²SCAN single point with band energies (56 atoms, 3×3×3 k-mesh, bands at 4 k-points): 20 s on 16 vCPUs (AMD EPYC).", "Our DFT code, r²SCAN DFPT Γ-point phonons, permittivity and Born charges with their ground state (56 atoms, 12 k-points, further k-points of its own for the field's response): 5.5 min on 16 vCPUs (AMD EPYC).", "pydefect, finite-size charge corrections, 14 runs: 1 to 3 s each on 4 vCPUs, summing to 30 s.", "Its runs, timed or not, include those on the perfect crystal, and the semilocal search for the defect's structures."]}}